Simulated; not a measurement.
{"formula": "Ta2Nb4Au3C3", "space_group": "C2/c", "property": "plasma frequency and Fermi velocity", "method": {"name": "r²SCAN", "program": "The DFT code and BoltzTraP2 26.3.1", "known_error": "In our tests on 28 metals, its plasma frequencies missed the measured ones by 13% in the median and were mostly too high, most of all in the magnets Fe and FeSn, at 1.7 and 2.6 times the measured."}, "notes": ["BoltzTraP2 interpolated the bands from 10773 irreducible k-points. The sums over the Fermi surface are at 300 K, without spin–orbit coupling. The plasma frequency is Drude's, unscreened. All electrons are taken to have one mean free path λ, which isn't calculated. Correlations that make electrons heavier are left out."], "values": {"plasma_frequency_eV": 4.97, "rms_fermi_velocity_1e5_m_per_s": 5.37, "resistivity_times_mean_free_path_1e-16_ohm_m2": 11.2, "lowest_plasma_frequency_eV": 4.43, "highest_plasma_frequency_eV": 5.22, "resistivity_times_mean_free_path_along_best_axis_1e-16_ohm_m2": 10.0, "resistivity_times_mean_free_path_along_worst_axis_1e-16_ohm_m2": 14.6}, "structure": {"cell": {"a": 9.464, "b": 5.468, "c": 14.173, "beta": 102.87}, "sites": [["Ta", "8f", 0.0556, 0.0839, 0.9145], ["Nb", "8f", 0.1122, 0.4184, 0.0863], ["Nb", "8f", 0.2204, 0.4158, 0.4137], ["Au", "4e", 0, 0.5896, 0.25], ["Au", "8f", 0.1635, 0.0803, 0.2497], ["C", "4c", 0.25, 0.25, 0], ["C", "8f", 0.0822, 0.2467, 0.5]], "relaxed_in": "r²SCAN", "starting_structure": "a calculated one from the Open Quantum Materials Database"}, "ground_state": {"method": "r²SCAN", "program": "dft", "energy_above_hull_meV_per_atom": 17, "magnetic_order": "none"}, "notes_on_the_results": {"notes": ["The plasma frequency is 5.22 eV at 2° from a, 5.21 along b and 4.43 at 2° from the normal to the ab plane, with a root mean square of 4.97. On their own k-mesh, these sums have 0.49 states per eV and atom at the Fermi level.", "The resistivity times λ is 10.0 × 10⁻¹⁶ Ω m² at 2° from a, 10.1 along b and 14.6 at 2° from the normal to the ab plane, with a harmonic mean of 11.2."]}, "run_times": {"this_property": ["r²SCAN single point with band energies, 29 runs (24 atoms, 147 k-points): from 17 s (bands at 64 k-points) to 4.3 min (bands at 727 k-points) on 16 vCPUs, summing to 47 min.", "BoltzTraP2, band interpolation and Boltzmann transport, 4 runs (24 atoms, 11 bands): from 4 s (64 irreducible k-points) to 10 s (1,214 irreducible k-points) on 4 vCPUs (Intel Xeon), summing to 25 s.", "BoltzTraP2, band interpolation and Boltzmann transport, 2 runs (24 atoms, 11 bands): 35 s (3,634 irreducible k-points) and 4.8 min (10,773 irreducible k-points) on 32 vCPUs (Intel Xeon).", "Together these used 15 vCPU-hours."]}}